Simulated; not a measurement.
{"series": "On bare bixbyite In₂O₃(111), one In atom takes one CF₃COO after another", "what_changes": "their number", "about": "These values are gathered from the members' own records, and the series may have further members that aren't given here. A pair of members is compared in the methods that have both. The methods disagree on it if two put it in opposite orders, each by more than any stated margin, and it's otherwise too close to tell if one is within that margin. Signs are counted likewise. A percentage is null where the mean size is within the margin. Agreement between methods doesn't show that they're right.", "quantities": [{"quantity": "the energy to take up the last ligand from its acid, in eV", "methods_and_checks": ["A model of a step in thermal atomic layer etching. Materials and reagents are varied systematically, so this pair needn't be a known or workable etch. Each value is the energy of its equation's right side less the left, so a large positive one is a very unfavourable step. What isn't in square brackets is a gas. Each gas is the one written molecule, though some would condense or form dimers, as those of Al and Ga do strongly. Plane-wave PAW DFT, with no zero-point terms. Learned potentials proposed the structures, r²SCAN+rVV10 converged them, and any other method is a single point on those. RPBE has no dispersion term, so can put a state that dispersion binds, as it does a large adsorbed molecule, far too high. This sort missed our check against whether acetylacetone etches oxide powders continuously, a little or not at all, which tests only an order. Over 9 cases, the energy of an atom's whole removal from one flat face in r²SCAN+rVV10 put 7 of 20 like pairs (35%) in the measured order, where the mark was 75% and chance gives 50%. So these energies alone don't tell which oxides an acid etches. No other acid was tested. Split afterwards, 4 of 6 pairs of one valence were right, but only 3 of the other 14. The likely reason is that these energies lack the entropy of the gas that is used up, and so favour a metal that takes more ligands. With two or more ligands on the atom, one search alone can miss a far lower form. "], "members": [{"member": "1", "note": "[surface] + CF₃COOH → [In with 1 CF₃COO, 1 H]. By a learned potential, the surface with 1 CF₃COO on its In atom and 1 H on its O atoms is metastable by about 0.4 eV.", "r²SCAN+rVV10": -2.49, "HSE06-D3(BJ)": -2.4, "rev-vdW-DF2": -2.0, "RPBE": -1.19, "ωB97M-V": -2.54}, {"member": "2", "note": "[In with 1 CF₃COO, 1 H] + CF₃COOH → [In with 2 CF₃COO, 2 H]. With 2 CF₃COO, 1 of the surface's own O has changed site. That state's energy includes this, on which the methods can differ much. By a learned potential, the surface with 2 CF₃COO on its In atom and 2 H on its O atoms is metastable by about 1.1 eV.", "r²SCAN+rVV10": -1.68, "HSE06-D3(BJ)": -1.43, "rev-vdW-DF2": -1.25, "RPBE": -0.19, "ωB97M-V": -1.74}, {"member": "3", "note": "[In with 2 CF₃COO, 2 H] + CF₃COOH → [In with 3 CF₃COO, 3 H]. With 2 CF₃COO, 1 of the surface's own O has changed site. That state's energy includes this, on which the methods can differ much. By a learned potential, the surface with 2 CF₃COO on its In atom and 2 H on its O atoms is metastable by about 1.1 eV. Its own record lists a doubt.", "r²SCAN+rVV10": -1.47, "HSE06-D3(BJ)": -1.35, "rev-vdW-DF2": -1.16, "RPBE": -0.41, "ωB97M-V": -1.39}], "agreement": {"margin": 0.03, "all methods but RPBE": {"on_each_member's_sign": {"agree": 3, "disagree": 0}, "on_each_pair's_order": {"agree": 3, "disagree": 0}}, "all methods": {"on_each_member's_sign": {"agree": 3, "disagree": 0}, "on_each_pair's_order": {"agree": 2, "disagree": 1}}, "HSE06-D3(BJ) against r²SCAN+rVV10": {"on_each_member's_sign": {"agree": 3, "disagree": 0}, "on_each_pair's_order": {"agree": 3, "disagree": 0}, "mean_difference": 0.153, "mean_absolute_difference_as_percent_of_the_mean_size": 8.2, "mean_absolute_difference_in_changes_between_members_as_percent_of_their_mean_size": 15.7}, "rev-vdW-DF2 against r²SCAN+rVV10": {"on_each_member's_sign": {"agree": 3, "disagree": 0}, "on_each_pair's_order": {"agree": 3, "disagree": 0}, "mean_difference": 0.41, "mean_absolute_difference_as_percent_of_the_mean_size": 21.8, "mean_absolute_difference_in_changes_between_members_as_percent_of_their_mean_size": 17.6}, "ωB97M-V against r²SCAN+rVV10": {"on_each_member's_sign": {"agree": 3, "disagree": 0}, "on_each_pair's_order": {"agree": 3, "disagree": 0}, "mean_difference": -0.01, "mean_absolute_difference_as_percent_of_the_mean_size": 3.4, "mean_absolute_difference_in_changes_between_members_as_percent_of_their_mean_size": 13.7}, "RPBE against r²SCAN+rVV10": {"on_each_member's_sign": {"agree": 3, "disagree": 0}, "on_each_pair's_order": {"agree": 2, "disagree": 1}, "mean_difference": 1.28, "mean_absolute_difference_as_percent_of_the_mean_size": 68.3, "mean_absolute_difference_in_changes_between_members_as_percent_of_their_mean_size": 42.2}}}]}